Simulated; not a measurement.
{"material": "amorphous Sn₇₃Zn₂₇ oxide", "nominal_atomic_percent": {"O": 63.37, "Sn": 26.74, "Zn": 9.89}, "how_its_cells_were_made": "The learned potential PET-MAD-S 1.6 cooled 6 melts of about 101 atoms (starting temperature 3300 to 3800 K) at 73 to 85 K/ps, with its pressure corrected to DFT's, to 45% of their starting temperature, and then to 300 K in a few ps. VASP, in r²SCAN+rVV10 without spin, then relaxed each glass's atoms and volume at 0 K. Springs kept the hot anions from pairing. So fast a quench leaves more disorder than a real glass has, and the composition may really crystallise or unmix.", "cell": "Number 4 of 6. One cell's values scatter about the glass's.", "atoms_in_the_cell": {"O": 64, "Sn": 27, "Zn": 10}, "structure": {"method": "A learned potential's quench, last relaxed in r²SCAN+rVV10 by our DFT code.", "cubic_cell_side_angstrom": 10.776, "positions_angstrom": {"O": [[3.18, 0.65, 9.47], [3.67, 3.26, 8.52], [5.21, 0.66, 2.56], [4.55, 8.26, 9.48], [2.16, 4.85, 3.66], [8.32, 1.1, 9.27], [7.74, 2.71, 6.41], [1.0, 9.18, 8.39], [7.37, 9.24, 2.7], [8.56, 4.68, 0.16], [3.66, 9.54, 0.97], [5.62, 0.84, 8.56], [5.22, 3.29, 3.73], [10.43, 2.47, 5.86], [9.21, 8.84, 8.67], [1.37, 3.53, 0.91], [1.33, 3.89, 9.12], [3.49, 5.18, 5.9], [2.09, 1.95, 6.81], [8.94, 0.29, 6.61], [4.53, 8.54, 3.97], [5.96, 4.61, 0.73], [1.82, 7.83, 0.04], [7.41, 1.31, 3.73], [3.9, 0.23, 4.77], [4.16, 5.69, 8.73], [10.38, 5.47, 4.54], [5.72, 7.36, 1.34], [9.42, 3.59, 8.58], [8.57, 7.73, 0.34], [6.27, 5.47, 6.85], [4.17, 7.69, 6.53], [9.72, 2.92, 3.42], [9.9, 2.54, 0.4], [5.21, 5.99, 3.99], [1.64, 6.75, 7.6], [10.48, 6.09, 9.33], [1.45, 2.1, 3.62], [10.19, 0.18, 3.88], [1.33, 0.82, 1.02], [6.67, 3.61, 9.03], [6.83, 2.05, 0.97], [7.82, 6.29, 2.67], [8.94, 6.04, 6.94], [6.78, 8.15, 5.22], [0.57, 1.34, 9.17], [10.04, 8.24, 5.91], [4.94, 2.43, 6.24], [6.67, 8.64, 7.74], [0.13, 5.71, 1.39], [3.81, 10.09, 7.19], [10.38, 8.12, 2.87], [3.99, 2.76, 0.4], [1.75, 7.6, 5.14], [2.91, 7.02, 2.37], [3.41, 5.51, 0.27], [10.62, 9.5, 0.18], [9.09, 0.31, 1.43], [1.83, 9.79, 3.03], [0.93, 4.45, 6.54], [6.38, 0.16, 5.87], [1.23, 10.1, 5.9], [6.85, 6.66, 9.5], [6.57, 10.03, 10.77]], "Sn": [[3.88, 1.39, 7.64], [7.28, 6.12, 0.72], [7.48, 8.65, 9.67], [0.05, 7.94, 9.69], [0.34, 2.67, 7.72], [3.88, 7.5, 0.48], [0.62, 3.72, 4.48], [8.0, 2.79, 10.38], [10.56, 4.49, 10.53], [6.34, 7.57, 3.34], [0.4, 9.15, 4.32], [2.64, 4.88, 7.66], [1.64, 9.57, 1.08], [2.35, 8.68, 7.02], [2.06, 5.27, 1.73], [5.19, 9.36, 5.78], [5.47, 1.51, 4.5], [4.79, 4.17, 9.97], [7.27, 1.04, 7.53], [0.06, 6.36, 6.29], [7.85, 4.45, 7.53], [7.05, 0.26, 1.84], [3.36, 6.58, 4.36], [5.44, 7.01, 8.02], [2.2, 2.12, 10.41], [8.97, 1.48, 4.92], [10.63, 1.55, 2.24]], "Zn": [[9.12, 9.03, 1.76], [9.94, 0.48, 10.23], [5.22, 4.41, 5.36], [9.74, 6.27, 2.88], [2.09, 0.96, 5.08], [3.85, 10.09, 2.94], [10.31, 9.9, 7.27], [5.34, 3.03, 1.88], [4.73, 10.3, 9.98], [8.15, 7.85, 6.5]]}}, "density": {"method": "The volume that VASP's r²SCAN+rVV10 gave after the learned potential's quench.", "known_error": "It was 4% from the measured density (root mean square) in 45 oxide glasses and dense films.", "g_per_cm3": 6.48}, "thermal_conductivity": {"method": "Calculated by the harmonic theory of Allen and Feldman, in r²SCAN+rVV10 without spin, by our plane-wave PAW DFT code. That relaxed the cell's atoms again at its volume, to 0.003 eV/Å, and found its force constants by perturbation theory, at 500 eV and Γ. They were interpolated to 4×4×4 wavevectors, with the long-ranged forces of the Born charges. A mode's diffusivity sums its couplings to the others by the heat flux, and we gave that sum's delta function a Gaussian's standard deviation of 1.1 meV, which is four spacings of the lower half of the modes. The modes have Bose–Einstein statistics, and the structure is frozen at every temperature. Anharmonicity, the long free paths of sound waves, any electrons' heat and a film's interfaces are left out.", "known_error": "It usually reads low, and it failed its check on films. For about 55 bulk oxide glasses at room temperature, it gave a median 0.8 of the measured value, and 0.65 to 1.1 for eight in ten. About a quarter of those were measured as diffusivities, which we multiplied by our own heat capacities. For 19 oxide and nitride films the median was 0.8 too, but that range was 0.5 to 1.6, and it predicted the changes between one laboratory's films no better than assuming none. In–Zn and In–Ga–Zn oxides read 0.45 to 0.75, and no oxide of Hf or Zr could be checked. Other temperatures are nearly unchecked, and the cold values can be much lower still, as Si₃N₄'s was at 100 K.", "at_300_k_w_per_m_k": 0.864, "along_x_y_and_z_at_300_k_w_per_m_k": [0.897, 0.822, 0.871], "by_temperature_w_per_m_k": {"100 K": 0.462, "150 K": 0.62, "200 K": 0.731, "250 K": 0.809, "300 K": 0.864, "400 K": 0.93, "500 K": 0.967, "600 K": 0.988}}, "dielectric_response": {"method": "Perturbation theory in r²SCAN+rVV10 by our DFT code, on a shifted 2×2×2 mesh, with the ions' part from the harmonic modes at Γ. One soft mode can dominate that part in a cell.", "known_error": "These weren't themselves checked against measurements. In 356 oxide cells both constants were a median 2% above those of a method in VASP, whose static constant erred by about 25% against measured oxides. That one was 1.6 to 1.8 times too high for five of nine films with much La or Zr, and only 0.4 to 0.6 of the four highest measured constants, those of Nb₂O₅, SrTa₂O₆, LaLuO₃ and a bismuth borate.", "electronic_dielectric_constant": 4.32, "static_dielectric_constant": 14.6, "mean_born_charges_e": {"O": -2.08, "Sn": 4.08, "Zn": 2.29}}, "run_times": ["r²SCAN+rVV10 relaxation, perturbation theory with a field and Allen–Feldman sums in our DFT code (101 atoms): 826 s on 16 vCPUs (AMD EPYC)."]}